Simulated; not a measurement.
{"formula": "Ca5Ag4Ga", "space_group": "P4/mmm", "property": "electric field gradients and quadrupole couplings", "method": {"name": "r²SCAN", "program": "dft", "known_error": "In our tests on 74 crystals, 83 quadrupole couplings of various elements lay typically 10% from the measured ones, and within 25% four times in five, though small ones can be far off."}, "notes": ["The gradients are for atoms at rest. Vzz is the tensor's principal value of largest size. A coupling is the size of eQVzz/h, for the isotope's tabulated quadrupole moment Q (Stone, IAEA, INDC(NDS)-0833, 2021). A site's number counts its element's sites in the structure's order."], "values": {"sites": {"Ca1": {"Vzz_1e21_V_per_m2": -0.31, "asymmetry": 0.0, "isotope": "43Ca", "quadrupole_coupling_size_MHz": 0.302, "highest_NQR_line_MHz": 0.065}, "Ca2": {"Vzz_1e21_V_per_m2": -0.4, "asymmetry": 0.0, "isotope": "43Ca", "quadrupole_coupling_size_MHz": 0.398, "highest_NQR_line_MHz": 0.085}, "Ca3": {"Vzz_1e21_V_per_m2": 0.07, "asymmetry": 0.0, "isotope": "43Ca", "quadrupole_coupling_size_MHz": 0.072, "highest_NQR_line_MHz": 0.016}, "Ag1": {"Vzz_1e21_V_per_m2": 0.93, "asymmetry": 0.0}, "Ag2": {"Vzz_1e21_V_per_m2": -1.92, "asymmetry": 0.0}, "Ga": {"Vzz_1e21_V_per_m2": -4.61, "asymmetry": 0.0, "Vzz_axis": "along c", "isotope": "69Ga", "quadrupole_coupling_size_MHz": 19.1, "highest_NQR_line_MHz": 9.53}}}, "structure": {"cell": {"a": 3.642, "c": 18.756}, "sites": [["Ca", "1a", 0, 0, 0], ["Ca", "2g", 0, 0, 0.2], ["Ca", "2g", 0, 0, 0.4021], ["Ag", "2h", 0.5, 0.5, 0.0993], ["Ag", "2h", 0.5, 0.5, 0.3008], ["Ga", "1d", 0.5, 0.5, 0.5]], "relaxed_in": "r²SCAN", "starting_structure": "a calculated one from the Alexandria database"}, "ground_state": {"method": "r²SCAN", "program": "dft", "energy_above_hull_meV_per_atom": 34, "magnetic_order": "none"}, "notes_on_the_results": {"notes": ["By Löwdin's projections, Ga's p orbital along the axis of Vzz holds 1.02 electrons, and the two across it 0.75 each on average. These counts move charge from anions to cations, so they compare only between sites with like neighbours, and to about 0.03 electron. In our tests such counts followed large changes of a gradient, but not always those of about 10%.", "At Ca1, Ca2, Ca3, Ag1 and Ag2, a coarser mesh of k-points may change the gradient by up to a quarter, or by 0.04 × 10²¹ V/m² where it is small."]}, "run_times": {"this_property": ["r²SCAN single point with electric field gradients, 2 runs (10 atoms): 13 s (784 k-points) and 18 s (1,536 k-points) on 16 vCPUs (AMD EPYC).", "r²SCAN single point (10 atoms, 392 k-points): 31 s on 4 vCPUs (AMD EPYC).", "Together these used 10 vCPU-minutes."]}}